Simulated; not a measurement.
{"formula": "CuTa2O6", "space_group": "P4_2/mnm", "property": "magnetic moments under pressure", "method": {"name": "r²SCAN, from cells of slightly less and more volume with the shape and atoms relaxed, at 0 K", "program": "dft", "known_error": "In our tests of r²SCAN on three strongly magnetic metals, the net moment's fall with pressure was within 12% of the measured one in two of them, but three times too small in YFe₂, and in 29 crystals whose d ln m/d ln V was 1 or more, another meta-GGA found no magnetic order in half, and typically differed by a factor of two in the rest."}, "notes": ["The values leave out spin–orbit coupling.", "The remaining notes are on the crystal's structure and ground state.", "A real form can lie above another if it is made at high pressure or temperature. DFT can also misrank two forms, as r²SCAN puts rutile above anatase, and hcp Co above bcc.", "Without a U, r²SCAN can turn an insulating oxide or halide with moments into a metal.", "r²SCAN can give a metal moments that are too large, or that the real one lacks, and can choose the wrong order."], "caution": "Some of these results are doubtful; see the notes after them.", "structure": {"cell": {"a": 4.735, "c": 9.131}, "sites": [["Cu", "2a", 0, 0, 0], ["Ta", "4e", 0, 0, 0.3317], ["O", "4f", 0.3098, 0.3098, 0], ["O", "8j", 0.2965, 0.2965, 0.3247]], "relaxed_in": "r²SCAN", "starting_structure": "a calculated one from the Materials Project"}, "values": {"log_moment_slope_with_log_volume": 0.06, "hydrostatic_bulk_modulus_GPa": 201}, "ground_state": {"method": "r²SCAN", "program": "dft", "energy_above_hull_meV_per_atom": 40, "magnetic_order": "ferromagnetic", "kind_of_order_is_decided_in_this_method": false}, "notes_on_the_results": {"notes": ["With 2% less and more volume (steps of 0.02 in ln V), and the shape and atoms relaxed, in the same magnetic order, the pressure changes by +4.22 and −3.82 GPa, which is a bulk modulus of 201 GPa. Each 1% of volume changes a by 0.40% and c by 0.21%.", "The integral of the spin density's size, which is 0.12 μB per atom, changes by −0.10% when squeezed and by +0.13% when stretched, so d ln m/d ln V is 0.06. The net moment doesn't change.", "A small strain leads to a lower energy, so the structure may be unstable, and these results are for it with its symmetry kept.", "The remaining notes are on the crystal's structure and ground state.", "Another structure of this formula, one from OQMD in space group Pmmm, lies 38 meV per atom below the crystal.", "The magnetic order is undecided, since the lowest states are too close to rank with confidence.", "A distortion to a lower symmetry strains the crystal by up to 1.2% and shifts atoms by up to 0.06 Å, which is averaged out in the structure that is given."]}, "run_times": {"this_property": ["r²SCAN relaxation in a fixed cell, 6 runs (36 atoms, 240 k-points, spin-polarised): from 3.8 min (3 steps) to 9.0 min (5 steps) on 16 vCPUs (AMD EPYC), summing to 37 min."]}}